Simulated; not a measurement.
{"step": "Al(CH3)3* + IrCl(CO)3* → Al(CH3)3Cl* + Ir(CO)3*", "face": "IrAl(110)", "about": "Part of a network of reactions for the thermal atomic layer deposition of IrAl on itself. The slab was cut from the crystal at rev-vdW-DF2's lattice (a = 3.006 Å), and is 6.5 Å thick, with its lowest 50% of atoms held and Al and Ir outermost. In rev-vdW-DF2 it had the lowest surface energy, by only 1 to 3%, of 8 endings of 5 low-index faces that aren't polar, each in its smallest cell, at chemical potentials midway between those of the film's equilibria with its two neighbouring solids. In rev-vdW-DF2's tests of this slab with Cl, CO and an adatom, a finer k-mesh than the energies' moved an energy of adsorption by up to 0.04 eV (2.2%), a wider cell (where the site was the same) by 0.02 eV (1.0%), and more held layers by 0.08 eV (4.1%), where the percentages are of those energies' mean size.", "method": "Plane-wave PAW DFT in our DFT code. rev-vdW-DF2 made the structures and vibrations, from starts that learned potentials proposed, and r²SCAN+rVV10, optB88-vdW and RPBE are single points on those structures. optB88-vdW is close kin to rev-vdW-DF2, so their agreement shows little, and RPBE has no dispersion, so it binds large fragments too weakly. A star marks what is adsorbed. Each fragment is alone in its cell on a clean face, where a film that grows is crowded and rough. Energies are electronic, with no zero-point energy unless they say so. The slab is Al32Ir32, with its lowest 32 atoms held, in a cell of 1.02 nm² by 25 Å, with a dipole correction. Its k-mesh is 2×2 shifted for structures and 3×3 for energies, which are extrapolated from a Gaussian smearing of 0.2 eV. Each energy had a search for lower electronic states. rev-vdW-DF2's also tested for a magnet, and the other methods have spin only where it found one. Reactants and products are each at their lowest found, and apart, from runs that aren't among those timed here. For a metal complex that any cycle doses, a whole silane, H2, O2, O3 and N2O, that is only among the forms in which it lands from the gas.", "search": "The learned potential PET-MAD began 36 scans and 80 guesses with the bonds half made, and refined the lowest.", "known_errors": ["Against 9 binding energies of H, O and small molecules on Ru, Rh and Ir, derived from measurements, the mean absolute error was 0.33 eV (29% of the mean size) in rev-vdW-DF2, 0.49 (43%) in r²SCAN+rVV10, 0.33 (29%) in optB88-vdW and 0.29 (25%) in RPBE. In rev-vdW-DF2, all of them were too strong. RPBE's error is mostly that of NH₃ and two alkanes, which it binds too weakly or not at all. In rev-vdW-DF2, 7 differences between them of over 0.2 eV (0.61 on average) were 25% off, and 100% had the right sign. So rev-vdW-DF2 missed our pass mark (0.2 eV and 25%, with differences under 50% off and 85% right in sign). Trends between faces are barely tested. No measured case had a halogen, a precursor or a large ligand, or was on Mo or a compound.", "In all 26 whole reactions that were checked against tabulated enthalpies (of metal halides, carbonyls and RuO₄), all four methods put the way from the gaseous precursor to the film too far uphill, by a mean 1.6 to 1.9 eV a molecule (47% to 57% of the mean size). Their spread doesn't show this error, and how it's shared among the steps is unknown.", "A random 162 steps were searched again on PET-MAD alone, about three times as hard and from another seed. In rev-vdW-DF2 its top was over 0.1 eV lower (about 14% of a typical barrier) in 24, and that much higher in 11. Only 10 of the lower ones were converged saddles that lead to the products, and those were at most 0.5 eV lower.", "As a test of the program alone, VASP made r²SCAN+rVV10 single points on the same structures for 1099 steps of smaller fragments without spin. Its barriers differed from our DFT code's by a mean 0.004 eV (0.6% of their mean size), and by at most 0.03."], "outcome": "Its barrier is unknown, which doesn't show that the step is slow. The search with the potential found no path from these reactants to these products.", "reaction_energy_eV": {"rev-vdW-DF2": -0.1, "r²SCAN+rVV10": -0.1, "optB88-vdW": -0.13, "RPBE": -0.21, "range": "0.11 eV, 81% of their mean size (0.03 eV without RPBE)", "signs": "agree"}, "notes_on_the_results": {"doubts": ["Al(CH3)3* is 0.23 eV higher in rev-vdW-DF2 in the lowest pose found with no bond past the usual limit."]}, "run_times": ["a search for a fragment's poses with the learned potential PET-MAD (125 atoms): 1,260 s on 16 vCPUs (Intel Xeon).", "a search for a step's saddles with the learned potential PET-MAD (133 atoms): 4,681 s on 16 vCPUs (Intel Xeon)."]}